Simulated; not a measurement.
{"material": "RuAl(110) on Y-ended YB₂(0001) (aluminium diboride structure)", "family": "metal films on borides", "design": {"metal": "RuAl(110)", "substrate": "YB2(0001):Y"}, "interface": "RuAl(110) on Y-ended YB₂(0001) (aluminium diboride structure)", "metal_structure": "caesium chloride", "model": "A clean film on a clean face, at 0 K. It is strained to a common cell with at least six of its atoms to a layer, and never to a smaller one or a multiple of that, even where the two lattices match, so it usually meets the face at many different sites. The work of adhesion is the work to part them, or twice the metal's surface energy if that is less. The contact angle follows from it by the Young–Dupré equation.", "method": "r²SCAN+rVV10 with PAW at 450 eV, in the DFT code. The learned potential PET-MAD searched for the face's reconstruction and the film's placing, and DFT relaxed the lowest that it found, with the ceramic's lower half held and the film's outer layers rigid. There is no dipole correction. Each material's crystal and surface energy, and an insulator's band edges, were calculated once beforehand, and aren't among this design's timed runs.", "check_against_measurements": {"summary": "The work of adhesion was compared with published wetting, mostly read at second hand (Samsonov 1973, Passerone 2006 and 2007, and others). Nearly all is of liquid drops, whose works were divided by 0.78, the median ratio of the liquids' measured tensions to the calculated surface energies. On 18 pairs, changes were 1.21 J/m² off, against 1.36 for predicting none. All 18 were calculated to wet fully, though 13 were measured at over 90°, perhaps on oxidised faces. Each value is then twice the metal's surface energy, whatever the substrate. With one disputed pair, Cu on TiB₂, the method is no better than predicting no change. The height is unchecked. Those pairs are all on TiB₂, ZrB₂ and HfB₂, so the other borides are unchecked, as are films of Sb, Bi and compounds.", "properties": {"work of adhesion": {"bar": "missed, with an error in a change of 1.21 J/m² where at most 0.45 was allowed, and 55% of signs right where 80% were needed", "least_change_taken_as_resolved": "1.3 J/m²"}}}, "known_limit": "The work to part is the strained film's, while the metal's surface energy is the unstrained one. The contact angle, the cap on the work of adhesion and any interface energy therefore mix the two, and may be biased where the strain changes the film's area by over 5%, as it does in this cell. The size of that bias wasn't calculated.", "warnings": ["This face's ending names its highest atoms, or an ionic crystal's highest cation, which needn't make up its whole outer plane.", "The film is perfectly ordered, and none of its elements is let gather at a face. Its contact angle is only formal."], "work_of_adhesion_J_per_m2": 3.55, "work_to_part_J_per_m2": 3.55, "work_to_part_before_sides_relax_J_per_m2": 3.73, "work_to_part_by_PET_MAD_J_per_m2": 3.05, "given_back_as_sides_relax_J_per_m2": {"film": 0.17, "ceramic": 0.0}, "contact_angle_degrees": 72, "metal_surface_energy_J_per_m2": 2.7, "ceramic_surface_energy_mean_of_both_faces_J_per_m2": 3.16, "first_layer_above_highest_ceramic_atom_angstrom": 2.63, "first_layer_to_nearest_ceramic_atom": {"Al–B": {"least_angstrom": 4.73, "mean_angstrom": 4.86, "film_atoms": 4, "film_atoms_near_the_least": 4, "near_means_within_angstrom": 0.35}, "Al–Y": {"least_angstrom": 2.9, "mean_angstrom": 2.96, "film_atoms": 4, "film_atoms_near_the_least": 4, "near_means_within_angstrom": 0.35}, "Ru–B": {"least_angstrom": 4.44, "mean_angstrom": 4.48, "film_atoms": 4, "film_atoms_near_the_least": 4, "near_means_within_angstrom": 0.35}, "Ru–Y": {"least_angstrom": 2.9, "mean_angstrom": 2.95, "film_atoms": 4, "film_atoms_near_the_least": 4, "near_means_within_angstrom": 0.35}}, "in_the_top_angstrom_of_a_cell_of_the_bare_face": "1 Y", "area_angstrom2": 47.0, "film_principal_strains": [-0.0219, -0.0416], "angle_as_laid_between_film_shortest_in_plane_bond_and_face_shortest_repeat_degrees": 25.3, "k_mesh": [5, 3, 1], "crystals": ["YB₂ is indexed in P6/mmm, with a = 3.294 Å, c = 3.857 Å, as DFT relaxed it. It started from the Crystallography Open Database's entry 1510853, which PET-MAD relaxed first.", "RuAl is indexed in Pm-3m, with a = 2.977 Å, as DFT relaxed it. It started from the Crystallography Open Database's entry 1527371, which PET-MAD relaxed first."], "structure_relaxed_by_PET_MAD": {"cell_angstrom": [[-4.942, 2.853, 0.0], [-1.647, -8.559, 0.0], [0.0, 0.0, 29.581]], "elements": ["B", "B", "B", "B", "B", "B", "B", "B", "B", "B", "Y", "Y", "Y", "Y", "Y", "B", "B", "B", "B", "B", "B", "B", "B", "B", "B", "Y", "Y", "Y", "Y", "Y", "B", "B", "B", "B", "B", "B", "B", "B", "B", "B", "Y", "Y", "Y", "Y", "Y", "Al", "Al", "Al", "Al", "Ru", "Ru", "Ru", "Ru", "Al", "Al", "Al", "Al", "Ru", "Ru", "Ru", "Ru", "Al", "Al", "Al", "Al", "Ru", "Ru", "Ru", "Ru", "Al", "Al", "Al", "Al", "Ru", "Ru", "Ru", "Ru"], "positions_angstrom": [[-1.65, -6.657, 5.5], [-4.944, -0.951, 5.5], [-3.297, -3.804, 5.5], [-3.297, 1.902, 5.5], [-1.65, -0.951, 5.5], [-4.939, -4.755, 5.5], [-3.292, -1.902, 5.5], [-1.645, -4.755, 5.5], [-3.292, -7.608, 5.5], [-4.939, 0.951, 5.5], [-3.294, -5.706, 7.255], [-1.647, -2.853, 7.255], [-4.942, -2.853, 7.255], [-6.589, -5.706, 7.255], [-3.294, 0.0, 7.255], [-1.647, -6.657, 9.24], [-4.942, -0.951, 9.24], [-3.294, -3.804, 9.24], [-3.294, 1.902, 9.24], [-1.647, -0.951, 9.24], [-4.942, -4.755, 9.24], [-3.294, -1.902, 9.24], [-1.647, -4.755, 9.24], [-1.647, 0.951, 9.24], [-4.942, 0.951, 9.24], [-3.296, -5.704, 11.156], [-1.65, -2.852, 11.155], [-4.942, -2.851, 11.155], [-0.002, 0.002, 11.155], [-3.295, 0.0, 11.156], [-1.644, -6.655, 13.098], [-4.944, -0.946, 13.102], [-3.299, -3.801, 13.102], [-3.298, 1.904, 13.097], [-1.646, -0.952, 13.099], [-4.945, -4.75, 13.098], [-3.292, -1.902, 13.102], [-1.645, -4.757, 13.1], [-1.646, 0.951, 13.097], [-4.945, 0.952, 13.098], [-3.298, -5.71, 14.975], [-1.662, -2.878, 15.017], [-4.928, -2.822, 15.022], [-0.001, 0.002, 15.045], [-3.292, 0.008, 14.98], [-5.968, 1.091, 17.741], [-8.027, -2.476, 17.837], [-8.478, 2.449, 17.835], [-5.591, -3.966, 17.737], [-3.682, 2.105, 17.52], [-5.781, -1.438, 17.509], [-6.23, 3.577, 17.518], [-8.248, -0.013, 17.509], [-4.958, 2.84, 19.765], [-7.015, -0.725, 19.771], [-7.428, 4.266, 19.791], [-4.547, -2.156, 19.77], [-4.759, 0.347, 19.849], [-6.802, -3.228, 19.848], [-7.215, 1.765, 19.849], [-9.288, -1.792, 19.848], [-5.986, 1.056, 21.976], [-8.046, -2.51, 21.976], [-8.457, 2.483, 21.976], [-5.575, -3.937, 21.976], [-3.722, 2.126, 21.976], [-5.781, -1.44, 21.976], [-6.192, 3.553, 21.976], [-8.251, -0.014, 21.976], [-4.957, 2.839, 24.081], [-7.016, -0.727, 24.081], [-7.428, 4.266, 24.081], [-4.545, -2.154, 24.081], [-4.751, 0.343, 24.081], [-6.81, -3.223, 24.081], [-7.222, 1.77, 24.081], [-9.281, -1.797, 24.081]]}, "structure_relaxed_by_DFT": {"cell_angstrom": [[-4.942, 2.853, 0.0], [-1.647, -8.559, 0.0], [0.0, 0.0, 29.581]], "elements": ["B", "B", "B", "B", "B", "B", "B", "B", "B", "B", "Y", "Y", "Y", "Y", "Y", "B", "B", "B", "B", "B", "B", "B", "B", "B", "B", "Y", "Y", "Y", "Y", "Y", "B", "B", "B", "B", "B", "B", "B", "B", "B", "B", "Y", "Y", "Y", "Y", "Y", "Al", "Al", "Al", "Al", "Ru", "Ru", "Ru", "Ru", "Al", "Al", "Al", "Al", "Ru", "Ru", "Ru", "Ru", "Al", "Al", "Al", "Al", "Ru", "Ru", "Ru", "Ru", "Al", "Al", "Al", "Al", "Ru", "Ru", "Ru", "Ru"], "positions_angstrom": [[-1.65, -6.657, 5.5], [-4.944, -0.951, 5.5], [-3.297, -3.804, 5.5], [-3.297, 1.902, 5.5], [-1.65, -0.951, 5.5], [-4.939, -4.755, 5.5], [-3.292, -1.902, 5.5], [-1.645, -4.755, 5.5], [-3.292, -7.608, 5.5], [-4.939, 0.951, 5.5], [-3.294, -5.706, 7.255], [-1.647, -2.853, 7.255], [-4.942, -2.853, 7.255], [-6.589, -5.706, 7.255], [-3.294, 0.0, 7.255], [-1.647, -6.657, 9.24], [-4.942, -0.951, 9.24], [-3.294, -3.804, 9.24], [-3.294, 1.902, 9.24], [-1.647, -0.951, 9.24], [-4.942, -4.755, 9.24], [-3.294, -1.902, 9.24], [-1.647, -4.755, 9.24], [-1.647, 0.951, 9.24], [-4.942, 0.951, 9.24], [-3.294, -5.705, 11.152], [-1.646, -2.85, 11.153], [-4.944, -2.856, 11.154], [-0.0, -0.0, 11.157], [-3.295, -0.001, 11.152], [-1.645, -6.662, 13.105], [-4.944, -0.957, 13.094], [-3.292, -3.8, 13.093], [-3.3, 1.905, 13.094], [-1.642, -0.951, 13.104], [-4.948, -4.755, 13.105], [-3.299, -1.907, 13.094], [-1.646, -4.75, 13.094], [-1.643, 0.948, 13.094], [-4.945, 0.956, 13.105], [-3.296, -5.706, 14.965], [-1.651, -2.859, 14.994], [-4.939, -2.847, 14.994], [-0.001, -0.001, 15.014], [-3.294, -0.0, 14.966], [-5.969, 1.087, 17.727], [-8.03, -2.482, 17.838], [-8.474, 2.452, 17.835], [-5.591, -3.966, 17.722], [-3.685, 2.104, 17.519], [-5.781, -1.44, 17.513], [-6.228, 3.573, 17.517], [-8.249, -0.014, 17.512], [-4.957, 2.839, 19.75], [-7.018, -0.73, 19.762], [-7.428, 4.266, 19.776], [-4.543, -2.151, 19.761], [-4.762, 0.35, 19.834], [-6.799, -3.231, 19.834], [-7.211, 1.764, 19.835], [-9.294, -1.791, 19.835], [-5.986, 1.056, 21.944], [-8.046, -2.51, 21.944], [-8.457, 2.483, 21.944], [-5.575, -3.937, 21.944], [-3.722, 2.126, 21.944], [-5.781, -1.44, 21.944], [-6.192, 3.553, 21.944], [-8.251, -0.014, 21.944], [-4.957, 2.839, 24.049], [-7.016, -0.727, 24.049], [-7.428, 4.266, 24.049], [-4.545, -2.154, 24.049], [-4.751, 0.343, 24.049], [-6.81, -3.223, 24.049], [-7.222, 1.77, 24.049], [-9.281, -1.797, 24.049]]}, "run_times": ["search of a film's placings with PET-MAD (77 atoms): 60 s on 16 vCPUs (AMD EPYC).", "r²SCAN+rVV10 relaxation of a slab, 5 runs (32 to 77 atoms): 36 to 237 s each on 16 vCPUs (AMD EPYC, Intel Xeon)."]}